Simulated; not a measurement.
{"formula": "Eu2FeSbO6", "space_group": "C2/m", "property": "Bader charges", "method": {"name": "r²SCAN+U (U = 2.5 eV on Fe), with Bader's analysis of the density", "program": "our DFT code", "known_error": "In our tests on over 100 crystals, our DFT code's and VASP's mean charges of an element differed by 0.01 e in the median, and by about 0.3 e at most, in perchlorates, where our DFT code's match a calculation with all the electrons."}, "notes": ["A Bader charge is not an oxidation state: in a salt it's usually smaller, and in an alloy it also counts how the atoms share the space.", "Our own script averages the atoms' charges, and gives any maximum of the density on a bond between two like atoms of a non-metal or metalloid to those atoms.", "Electrons between the atoms, as in an electride, count as an atom's unless the density has a maximum there.", "The values leave out spin–orbit coupling.", "The remaining notes are on the crystal's structure and ground state.", "r²SCAN can make the volume of a compound of divalent Eu 5% too small. It also binds trivalent Eu too weakly, by about 0.6 eV for each Eu atom beyond its usual error, in our test against measurement.", "r²SCAN+U can choose the wrong magnetic order, or give one to a crystal that really has none.", "With a U, an order of the d orbitals can distort a crystal far more than it really does."], "caution": "The crystal's structure or ground state is in some doubt; see the notes after the results.", "values": {"mean_charges_e": {"Eu": 1.87, "Fe": 1.53, "Sb": 3.03, "O": -1.38}, "mean_basin_volumes_Å3": {"Eu": 16.4, "Fe": 8.9, "Sb": 8.6, "O": 12.7}}, "structure": {"cell": {"a": 9.638, "b": 5.621, "c": 5.728, "beta": 125.47}, "sites": [["Eu", "4i", 0.2497, 0, 0.7361], ["Fe", "2a", 0, 0, 0], ["Sb", "2d", 0, 0.5, 0.5], ["O", "4i", 0.2566, 0, 0.1628], ["O", "8j", 0.0545, 0.2553, 0.3175]], "relaxed_in": "r²SCAN+U (U = 2.5 eV on Fe)", "starting_structure": "a calculated one from the Alexandria database"}, "ground_state": {"method": "r²SCAN+U", "program": "our DFT code", "energy_above_hull_meV_per_atom": 24, "magnetic_order": "ferrimagnetic", "kind_of_order_is_decided_in_this_method": false}, "notes_on_the_results": {"notes": ["The remaining notes are on the crystal's structure and ground state.", "The crystal's relaxation began in space group Fm-3m with 10 atoms in the primitive cell, and didn't keep that symmetry.", "The crystal lies 24 meV per atom above another structure of this formula, one built by analogy in space group P2_1/c.", "Its Eu has a moment of about 6 μB, which marks it as trivalent, or nearly so. The real trivalent ion has no moment in its ground state, since its orbital moment, which is left out here, cancels its spin. r²SCAN+U also puts its one empty majority-spin 4f level at or just above the Fermi level, which closes any real gap or makes it far too narrow.", "The magnetic order is undecided, since the lowest states are too close to rank with confidence.", "r²SCAN puts europium's filled 4f states too high, which often closes a gap, and then makes its magnetic order unreliable. In that functional the crystal's electrons nearly fill whole bands, so the real one may well be a semiconductor."]}, "run_times": {"this_property": ["Our DFT code, r²SCAN+U single point with Bader charges (20 atoms, 500 k-points, spin-polarised): 7.3 min on 16 vCPUs (Intel Xeon)."]}}